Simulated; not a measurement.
{"formula": "MnRhCuZn", "space_group": "I-4m2", "property": "altermagnetism and spin splitting", "method": {"name": "r²SCAN", "program": "dft", "known_error": "Its classing of a given order agreed with a second analysis for all 137 antiferromagnets in our tests, so it is as sure as the calculated order and structure."}, "notes": ["The remaining notes are on the crystal's structure and ground state.", "r²SCAN can give a metal moments that are too large, or that the real one lacks, and can choose the wrong order."], "caution": "The crystal's structure or ground state is in some doubt; see the notes after the results.", "structure": {"cell": {"a": 3.873, "c": 7.012}, "sites": [["Mn", "2a", 0, 0, 0], ["Rh", "2c", 0, 0.5, 0.25], ["Cu", "2d", 0, 0.5, 0.75], ["Zn", "2b", 0, 0, 0.5]], "relaxed_in": "r²SCAN", "starting_structure": "a calculated one from the Open Quantum Materials Database"}, "values": {"is_altermagnet": false, "largest_spin_moment_within_a_sphere_μB": 3.83}, "ground_state": {"method": "r²SCAN", "program": "dft", "energy_above_hull_meV_per_atom": 12, "magnetic_order": "antiferromagnetic"}, "notes_on_the_results": {"notes": ["In the calculated order, spins are parallel out to 3.87 Å, and opposed in all of the Mn–Mn pairs at 4.45 Å and in none at 5.48 Å. The real crystal's pattern can be another.", "It isn't an altermagnet, since a translation takes one spin's atoms to the other's, which makes the two spins' bands the same at every k-point. None of the orders that were searched is one.", "The remaining notes are on the crystal's structure and ground state.", "The crystal's relaxation began in space group F-43m with 4 atoms in the primitive cell, and didn't keep that symmetry.", "Against the structure on which the magnetic orders were first compared, the lowest one's relaxation strains the crystal by up to 16.1%."]}}